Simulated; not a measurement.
{"formula": "Pr2Co7B3", "space_group": "P6/mmm", "property": "magnetic moments under pressure", "method": {"name": "r²SCAN, from cells of slightly less and more volume with the shape and atoms relaxed, at 0 K", "program": "our DFT code", "known_error": "In our tests of r²SCAN on three strongly magnetic metals, the net moment's fall with pressure was within 12% of the measured one in two of them, but three times too small in YFe₂, and in 29 crystals whose d ln m/d ln V was 1 or more, another meta-GGA found no magnetic order in half, and typically differed by a factor of two in the rest; none of those tests used our PAW files with 4f in the core."}, "notes": ["The remaining notes are on the crystal's structure and ground state.", "Pr is calculated as trivalent, with its 4f electrons held in the core, so their moment and levels are left out. Its PAW file is pslibrary's, regenerated with an added f projector that was set by agreement with VASP.", "r²SCAN puts the magnetic metals Cr, Fe and Co too low in energy beside many of their compounds, so one that has been made can seem unstable, most of all where that element is among its competing phases.", "r²SCAN can give a metal moments that are too large, or that the real one lacks, and can choose the wrong order."], "caution": "Some of these results are doubtful; see the notes after them.", "structure": {"cell": {"a": 5.156, "c": 12.597}, "sites": [["Pr", "1a", 0, 0, 0], ["Pr", "1b", 0, 0, 0.5], ["Pr", "2e", 0, 0, 0.2625], ["Co", "2c", "1/3", "2/3", 0], ["Co", "6i", 0.5, 0, 0.1548], ["Co", "6i", 0.5, 0, 0.3854], ["B", "2d", "1/3", "2/3", 0.5], ["B", "4h", "1/3", "2/3", 0.2709]], "relaxed_in": "r²SCAN", "starting_structure": "a measured one from the Crystallography Open Database"}, "values": {"log_moment_slope_with_log_volume": 1.63, "hydrostatic_bulk_modulus_GPa": 173}, "ground_state": {"method": "r²SCAN", "program": "our DFT code", "energy_above_hull_meV_per_atom": 96, "magnetic_order_without_4f_moments": "ferromagnetic"}, "notes_on_the_results": {"notes": ["Those differ slightly, which adds to the error of any difference between the runs, and can by itself fail a check.", "With 2% less and more volume (steps of 0.02 in ln V), and the shape and atoms relaxed, in the same magnetic order, the pressure changes by +3.60 and −3.31 GPa, which is a bulk modulus of 173 GPa. Each 1% of volume changes a by 0.30% and c by 0.39%.", "The integral of the spin density's size, which is 0.65 μB per atom, changes by −3.41% when squeezed and by +3.11% when stretched, so d ln m/d ln V is 1.63. The net moment changes by −0.148 and +0.129 μB per formula unit."]}, "run_times": {"this_property": ["Our DFT code, r²SCAN relaxation in a fixed cell, 6 runs (24 atoms, 400 k-points, spin-polarised): from 35 s (3 steps) to 2.2 min (4 steps) on 16 vCPUs, summing to 9.1 min.", "Our DFT code, r²SCAN relaxation in a fixed cell (24 atoms, 400 k-points, spin-polarised, 6 steps): 5.2 min on 16 vCPUs (Intel Xeon).", "Together these used 3.8 vCPU-hours."]}}